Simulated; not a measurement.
{"material": "amorphous SiO₂/largely crystalline HfO₂ with an oxide layer of 75% Sr and 25% La", "family": "dipole layers between amorphous silica and largely crystalline hafnia", "design": {"dopant": "La", "codopant": "Sr", "share": 75}, "added_cations_1e14_per_cm2": {"La": 1.81, "Sr": 5.44}, "method": "Learned potentials made this structure. NEP89 quenched the two films, and PET-MAD relaxed them, and then, with every mass set to 25 u, melted the middle of the stack at 5000 K, held it at 3200 K for 4.5 ps, cooled it to 1400 K in 9 ps and then to 100 K, and relaxed it. r²SCAN at 500 eV (PAW, Γ point, dipole correction) then relaxed it for up to 12 steps, towards 0.12 eV/Å. Atoms tagged 0 stayed where the potentials put them, and those tagged 2 moved as one body. The undoped stacks' and crystalline oxides' values were calculated beforehand in the DFT code, with the same PAW files. A threshold shift is the vacuum step of a blank, which is the same stack with a layer of HfO₂, less this stack's.", "check_against_measurements": "This method missed its check: for six elements, differences between mean shifts were 0.32 V off, where 0.25 was allowed and predicting no change gives 0.44. That supports a large change's direction, and not its size. The other quantities are unchecked. Measured with Sr alone, in other stacks: the most negative of five caps of unknown dose (Kirsch et al., Applied Physics Letters, 2008), whose shifts were 0.25 to 0.6 V in size (Sivasubramani et al., VLSI Symposium 2007).", "limits": "There is no silicon channel, gate metal or fixed charge, and the layer was put at the interface by hand. The potentials have no explicit long-range electrostatics. PET-MAD's energies favour large dipoles more than r²SCAN's do, so it probably exaggerates differences between layers. The slab's free faces can set its gap. The melt's height is fixed by an assumed volume for each oxide, which the added thickness mostly repeats.", "note": "This is one small glass. Its step scatters from glass to glass by 0.6 to 1.2 V, depending on the layer, so only the mean of many is a prediction. A state's shares are as the DFT code divides it among the atoms, and another division would give other shares.", "zero_of_the_shifts": "The blank only adds HfO₂ to HfO₂, which should shift nothing, yet its vacuum step lies 0.26 ± 0.05 V from that of the stack with no layer, for an unknown cause. So the zero of these shifts is unsure by about that much, and those from the blank were mostly more negative than the measured ones.", "threshold_shift_of_all_cells_V": {"mean": -1.017, "standard_error": 0.077, "cells": 128, "mean_from_the_stack_with_no_layer": -0.752}, "r2SCAN": {"vacuum_step_hafnia_less_silica_eV": -0.291, "slab_gap_eV": 4.073, "highest_filled_state_shares": {"O": 0.95, "Si": 0.0, "Hf": 0.04, "Sr": 0.01, "La": 0.0}, "lowest_empty_state_shares": {"O": 0.68, "Si": 0.21, "Hf": 0.03, "Sr": 0.06, "La": 0.02}, "threshold_shift_V": -1.132, "largest_force_left_eV_per_angstrom": 1.116, "dopants": {"La": {"effective_coordination_number": 5.49, "oxygen_bond_angstrom": 2.426, "share_of_its_oxygens_on_Si": 0.62, "share_of_its_oxygens_on_Hf": 0.69}, "Sr": {"effective_coordination_number": 5.89, "oxygen_bond_angstrom": 2.579, "share_of_its_oxygens_on_Si": 0.33, "share_of_its_oxygens_on_Hf": 0.91}}, "Si_O_Si_bridges": 41, "oxygens_on_one_Si": 15, "O_O_bonds": 0}, "structure_from_the_learned_potentials": {"cell_angstrom": [10.5, 10.5, 29.0], "elements": "O O Si O O O O O O Si Si O Si Si Si O O O Si O O O Si O O O Si Si O O Si O O O Si O Si O O Si O O O O O Si O Si O Si Si O O Si Si Si O O O O O Si O O O O Si Si O O O O Hf Hf O Hf O O Hf O Hf O O Hf Hf O Hf O Hf O O O O O O Hf O O O O O Hf O Hf O O Hf Hf O O Hf O O O O O O O O O Hf O O O O Hf O O Hf Hf Hf O O Hf O Hf Hf O O O O O Hf O O O O Sr Sr O La O La O O Sr O Sr Sr O Sr", "tags": "10000100011111010100010000011110100100011101110110011100100100010010101011121212111122212122221111112211112121212221212212112212111122222222112211111111111111111", "positions_angstrom": [[5.096, 4.584, 10.121], [2.27, 1.735, 8.359], [4.449, 5.534, 6.161], [8.019, 7.15, 5.169], [8.524, 3.012, 6.393], [8.606, 3.93, 11.234], [5.318, 6.712, 5.421], [0.569, 9.319, 8.609], [6.514, 10.289, 7.659], [2.693, 0.677, 9.637], [1.644, 8.525, 14.16], [6.309, 9.048, 10.001], [6.002, 2.05, 14.074], [10.429, 0.961, 11.078], [6.81, 8.898, 8.477], [1.447, 10.076, 13.718], [5.598, 1.404, 5.796], [8.392, 8.872, 9.06], [6.651, 0.181, 6.061], [6.735, 7.722, 7.367], [9.37, 0.597, 7.812], [4.912, 6.789, 13.831], [8.494, 4.187, 7.506], [1.124, 5.967, 8.284], [9.398, 8.479, 6.86], [2.342, 7.92, 7.138], [1.857, 1.486, 6.771], [9.801, 3.783, 10.149], [3.981, 0.889, 10.633], [9.224, 3.358, 14.462], [7.588, 9.81, 10.934], [7.057, 4.287, 8.206], [0.569, 3.387, 16.337], [2.818, 5.676, 6.067], [5.484, 4.293, 8.551], [8.425, 7.054, 18.016], [4.62, 2.615, 6.294], [8.17, 0.663, 5.624], [8.886, 5.684, 7.09], [3.439, 6.099, 13.671], [10.499, 8.162, 14.298], [5.024, 9.425, 12.441], [1.88, 10.378, 6.539], [2.227, 7.175, 13.313], [0.08, 2.424, 10.421], [1.618, 5.426, 9.706], [4.791, 5.529, 7.757], [9.926, 4.253, 15.632], [6.652, 0.65, 11.284], [1.972, 9.331, 7.773], [1.638, 6.504, 6.818], [3.644, 5.041, 12.4], [9.117, 0.042, 10.658], [3.662, 5.004, 10.794], [9.27, 1.555, 6.489], [6.573, 7.714, 5.747], [2.801, 6.383, 10.331], [0.367, 1.914, 6.212], [4.869, 4.063, 5.562], [4.859, 1.402, 13.08], [4.868, 2.918, 7.895], [9.285, 6.987, 6.207], [3.149, 9.836, 8.765], [3.203, 5.214, 15.03], [9.59, 3.572, 8.534], [6.321, 9.27, 5.274], [5.064, 0.399, 11.785], [9.541, 9.507, 8.116], [1.4, 0.385, 10.647], [3.066, 2.214, 5.974], [0.187, 5.162, 10.486], [0.346, 6.641, 5.816], [6.242, 8.277, 13.654], [8.563, 4.942, 18.875], [7.435, 1.196, 13.913], [3.173, 0.698, 22.294], [6.284, 8.419, 19.502], [8.423, 9.79, 21.815], [6.629, 8.832, 17.151], [6.672, 7.385, 23.828], [8.337, 2.74, 12.886], [7.251, 6.124, 20.145], [10.058, 3.475, 18.893], [0.874, 1.869, 17.953], [10.173, 5.946, 22.305], [3.169, 4.572, 23.779], [8.426, 3.281, 23.402], [3.288, 8.551, 19.434], [4.924, 8.533, 23.399], [8.149, 9.668, 18.6], [1.424, 7.062, 22.013], [4.922, 1.816, 22.008], [4.923, 7.064, 22.01], [3.171, 9.822, 23.762], [6.266, 0.824, 20.186], [9.977, 9.5, 17.738], [10.367, 8.627, 19.599], [1.656, 5.439, 17.732], [2.753, 8.649, 15.331], [10.077, 5.863, 20.133], [10.171, 7.384, 23.828], [3.173, 5.945, 22.305], [3.232, 0.591, 20.182], [4.917, 9.884, 19.674], [7.767, 6.993, 14.429], [7.094, 3.69, 18.883], [6.672, 5.948, 22.302], [1.317, 4.794, 19.606], [10.177, 2.131, 23.822], [2.518, 4.072, 10.016], [8.423, 8.536, 23.4], [4.42, 4.45, 17.549], [8.428, 4.54, 21.822], [1.427, 1.816, 22.003], [1.418, 9.788, 21.815], [1.526, 10.244, 17.831], [6.675, 9.828, 23.771], [0.17, 0.822, 19.706], [4.928, 9.789, 21.816], [10.178, 4.574, 23.779], [1.659, 9.704, 19.781], [3.173, 2.128, 23.828], [5.978, 9.378, 15.226], [0.323, 7.903, 16.891], [4.918, 4.538, 21.823], [4.922, 3.281, 23.403], [3.0, 5.681, 20.22], [6.673, 4.575, 23.773], [2.719, 4.049, 16.723], [8.291, 7.949, 19.859], [9.303, 7.038, 15.956], [9.874, 0.869, 16.846], [8.422, 7.065, 22.011], [10.175, 0.697, 22.295], [6.673, 2.134, 23.824], [1.423, 8.532, 23.4], [6.673, 0.699, 22.297], [3.175, 7.382, 23.831], [10.172, 9.826, 23.77], [8.424, 1.816, 22.009], [2.228, 3.124, 18.887], [8.557, 9.007, 16.144], [1.426, 3.28, 23.401], [1.423, 4.536, 21.82], [6.542, 3.486, 13.465], [5.65, 7.174, 17.0], [9.958, 1.368, 12.601], [9.54, 6.63, 12.684], [4.735, 2.926, 19.593], [5.339, 2.193, 15.501], [3.797, 0.304, 15.666], [8.806, 4.942, 16.662], [9.734, 0.03, 14.564], [2.586, 1.978, 16.641], [5.125, 10.147, 17.658], [5.078, 6.285, 19.206], [10.371, 5.608, 14.847], [5.964, 5.066, 15.68], [8.3, 1.611, 19.254], [7.811, 8.789, 12.195], [2.713, 7.497, 17.3]]}, "structure_after_r2SCAN": {"cell_angstrom": [10.5, 10.5, 29.0], "elements": "O O Si O O O O O O Si Si O Si Si Si O O O Si O O O Si O O O Si Si O O Si O O O Si O Si O O Si O O O O O Si O Si O Si Si O O Si Si Si O O O O O Si O O O O Si Si O O O O Hf Hf O Hf O O Hf O Hf O O Hf Hf O Hf O Hf O O O O O O Hf O O O O O Hf O Hf O O Hf Hf O O Hf O O O O O O O O O Hf O O O O Hf O O Hf Hf Hf O O Hf O Hf Hf O O O O O Hf O O O O Sr Sr O La O La O O Sr O Sr Sr O Sr", "tags": "10000100011111010100010000011110100100011101110110011100100100010010101011121212111122212122221111112211112121212221212212112212111122222222112211111111111111111", "positions_angstrom": [[5.121, 4.588, 10.13], [2.27, 1.735, 8.359], [4.449, 5.534, 6.161], [8.019, 7.15, 5.169], [8.524, 3.012, 6.393], [8.534, 4.006, 11.083], [5.318, 6.712, 5.421], [0.569, 9.319, 8.609], [6.514, 10.289, 7.659], [2.685, 0.698, 9.601], [1.083, 8.668, 13.505], [6.315, 9.086, 9.998], [5.785, 2.191, 13.908], [10.457, 0.734, 11.298], [6.81, 8.898, 8.477], [0.458, 9.748, 12.456], [5.598, 1.404, 5.796], [8.387, 8.851, 9.018], [6.651, 0.181, 6.061], [6.735, 7.722, 7.367], [9.37, 0.597, 7.812], [4.482, 6.971, 13.652], [8.494, 4.187, 7.506], [1.124, 5.967, 8.284], [9.398, 8.479, 6.86], [2.342, 7.92, 7.138], [1.857, 1.486, 6.771], [9.824, 3.655, 10.141], [3.996, 1.057, 10.5], [8.869, 3.694, 14.124], [7.492, 9.897, 10.983], [7.057, 4.287, 8.206], [0.194, 3.493, 16.117], [2.818, 5.676, 6.067], [5.484, 4.293, 8.551], [8.011, 7.103, 17.76], [4.62, 2.615, 6.294], [8.17, 0.663, 5.624], [8.886, 5.684, 7.09], [3.083, 6.189, 13.459], [10.114, 8.196, 14.12], [4.858, 9.477, 12.21], [1.88, 10.378, 6.539], [1.837, 7.209, 13.04], [-0.092, 2.224, 10.481], [1.631, 5.359, 9.669], [4.791, 5.529, 7.757], [9.582, 4.378, 15.408], [6.569, 0.776, 11.239], [1.972, 9.331, 7.773], [1.638, 6.504, 6.818], [3.464, 5.018, 12.336], [9.015, 0.016, 10.721], [3.654, 4.968, 10.742], [9.27, 1.555, 6.489], [6.573, 7.714, 5.747], [2.817, 6.337, 10.258], [0.367, 1.914, 6.212], [4.869, 4.063, 5.562], [4.638, 1.384, 13.026], [4.868, 2.918, 7.895], [9.285, 6.987, 6.207], [3.149, 9.836, 8.765], [2.788, 5.403, 14.85], [9.59, 3.572, 8.534], [6.321, 9.27, 5.274], [4.958, 0.483, 11.685], [9.541, 9.507, 8.116], [1.456, 0.416, 10.646], [3.066, 2.214, 5.974], [0.249, 5.015, 10.484], [0.346, 6.641, 5.816], [5.948, 8.311, 13.523], [8.139, 5.019, 18.636], [7.202, 1.328, 13.847], [2.764, 0.767, 21.988], [5.896, 8.524, 19.16], [8.014, 9.859, 21.51], [6.248, 8.907, 16.956], [6.263, 7.454, 23.523], [8.147, 2.759, 12.624], [6.806, 6.208, 19.853], [9.674, 3.596, 18.645], [0.524, 1.951, 17.625], [9.764, 6.014, 22.0], [2.76, 4.64, 23.473], [8.018, 3.35, 23.096], [2.902, 8.609, 19.049], [4.516, 8.602, 23.094], [7.79, 9.754, 18.367], [1.016, 7.131, 21.707], [4.513, 1.885, 21.703], [4.515, 7.133, 21.705], [2.762, 9.891, 23.456], [5.869, 0.905, 19.883], [9.601, 9.662, 17.509], [9.981, 8.711, 19.351], [1.393, 5.697, 17.487], [1.998, 9.31, 14.65], [9.656, 5.998, 19.836], [9.763, 7.453, 23.522], [2.764, 6.014, 22.0], [2.821, 0.657, 19.878], [4.512, 9.984, 19.373], [7.399, 6.993, 14.27], [6.701, 3.754, 18.577], [6.263, 6.017, 21.997], [0.906, 4.935, 19.311], [9.768, 2.2, 23.516], [2.566, 4.019, 9.916], [8.014, 8.604, 23.094], [4.092, 4.532, 17.292], [8.019, 4.609, 21.517], [1.018, 1.884, 21.698], [1.01, 9.856, 21.509], [1.198, 10.348, 17.517], [6.266, 9.896, 23.466], [-0.24, 0.866, 19.302], [4.52, 9.857, 21.51], [9.769, 4.643, 23.474], [1.301, 9.736, 19.47], [2.764, 2.197, 23.523], [5.694, 9.514, 14.994], [-0.053, 8.021, 16.722], [4.51, 4.607, 21.517], [4.514, 3.35, 23.098], [2.609, 5.73, 19.952], [6.265, 4.643, 23.468], [2.351, 4.233, 16.538], [7.928, 8.023, 19.607], [8.969, 7.115, 15.808], [9.508, 0.966, 16.522], [8.013, 7.133, 21.705], [9.766, 0.765, 21.99], [6.264, 2.203, 23.519], [1.014, 8.6, 23.094], [6.264, 0.768, 21.991], [2.767, 7.451, 23.526], [9.764, 9.894, 23.465], [8.016, 1.884, 21.703], [1.836, 3.286, 18.526], [8.183, 9.052, 15.963], [1.017, 3.349, 23.096], [1.014, 4.605, 21.514], [6.275, 3.532, 13.107], [5.224, 7.3, 16.675], [9.796, 1.441, 12.682], [9.226, 6.483, 12.576], [4.371, 3.037, 19.331], [5.166, 2.438, 15.347], [3.583, 0.555, 15.454], [8.437, 5.016, 16.434], [9.081, -0.108, 14.297], [2.25, 2.138, 16.302], [4.755, 10.262, 17.37], [4.584, 6.449, 18.904], [10.158, 5.752, 14.762], [5.691, 5.124, 15.529], [7.897, 1.7, 18.942], [7.607, 8.958, 12.306], [2.305, 7.805, 16.662]]}, "run_times": ["melt and quench of 2 cells with the learned potential PET-MAD, 64 runs (161 atoms): 2,054 to 5,359 s each on 4 vCPUs (AMD EPYC, Intel Xeon).", "r²SCAN relaxation, 128 runs (161 atoms): 134 to 1,491 s each on 16 vCPUs (AMD EPYC, Intel Xeon).", "HSE06 single point, 4 runs (161 atoms): 350 to 534 s each on 16 vCPUs (AMD EPYC)."]}